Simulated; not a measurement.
{"defect": "a vacancy of Si", "passivant": "H", "place": "2.2 Å into the Si₀.₅Ge₀.₅ from interface 1, strained Si₀.₅Ge₀.₅(001) under SiO₂", "stack": "SiO₂ on strained Si₀.₅Ge₀.₅(001)", "series": ["H at one Si vacancy (at Si96, a vacancy of Si) in a stack of SiO₂ on strained Si₀.₅Ge₀.₅(001), by the number of passivating atoms"], "model": "The clean cell has 208 atoms and is 10.9 × 10.9 Å in the plane. It repeats 18 Å of Si₀.₅Ge₀.₅ and 12 Å of amorphous SiO₂, with no vacuum. In the plane the Si₀.₅Ge₀.₅ has r²SCAN's lattice constant of Si (a = 5.444 Å). The alloy is ordered, but its atoms that bond to the film's anions are all Si, and so are those that bear H. Its band edges are those of a 16-atom cell, which in r²SCAN lay within 0.06 eV (about 10% of the gap) of the mean of six random 64-atom ones. The film is one small, fully bonded network of about 2.2 g/cm³, which stands in for the glass. The channel's atoms with one, two and three bonds to O number 2, 5 and 2 at interface 1, and 2, 5 and 0 at interface 2. The cell has the bonds of a model of SiO₂ on Si(001). That is one of 48 networks that were annealed by switching bonds under a model of springs, with six H atoms on chosen sorts of site. The learned potential PET-MAD relaxed the lowest, and r²SCAN chose among eight for a low energy, a clean gap, a small field in the channel and a usual density. The cell was aged until 47 anneals and pushes with PET-MAD proposed nothing that r²SCAN put 0.01 eV lower. r²SCAN then relaxed its atoms and its period. A real interface has many local structures, and this is only one. The disorder of so small a cell leaves a built-in field of about 0.5 V/nm in the film, in HSE06, which shifts its levels with depth.", "method": "Plane-wave PAW DFT in our DFT code, with waves that fade out about a cutoff of 510 eV and end at 561, the one k-point (¼, ¼, ¼) and 0.01 eV of Gaussian smearing. The meta-GGA r²SCAN and the screened hybrid HSE06 each relaxed all the atoms, at a fixed lattice. The learned potential PET-MAD, which knows no charge, relaxed 72 starts of the bare defect and 46 with the passivant, and proposed their forms. Rough neutral single points, and then the relaxed states' orbitals, suggested which charges could be stable with the Fermi level between about -0.3 and 1.1 eV on HSE06's scale below. No charge past ±4 was tried, nor past ±2 in a cell that differs from the clean one only by an O atom or an added H. r²SCAN relaxed the likeliest forms, and any that were built by rule, with the charge +2, +1, 0, −1, −2, −3 or −4 when bare and +1, 0, −1, −2, −3 or −4 with the passivant. In each charge that the bare defect or the passivated one held, it also relaxed any new form among the lowest two that another learned potential found from those forms and 32 or more distortions. For the bare and the passivated defect that search had two rounds, whose starts and forms are counted together, repeats included. The second had more and other distortions, and handed up to twice as many forms to r²SCAN. HSE06 relaxed the lowest of them, and further starts. Each charge's lowest state was then solved again with a free spin and a search for lower electronic states. A charge counts only if it stays at the defect, and its periodic images are removed by this study's own solution of Komsa and Pasquarello's model for layered dielectrics. The single points are only of the charges that HSE06 holds. So small a cell can't show a shallow level. A layer's band edges are calculated apart, in the same functional on a k-mesh, and lined up by the potential at its inner atoms. They are the bulk material's, and lack a thin layer's confinement, though a monolayer's are those of the lone sheet. A crystal's have r²SCAN's shift from spin–orbit coupling, which nothing else has, and a glass's lie in the tails of its bands. No energy has vibrations or temperature.", "known_errors": "Against 10 measured activation energies of H₂'s reaction with dangling bonds and of the H's loss, with zero-point terms, HSE06 was 0.35 eV off on average (16% of their size). That missed our marks, but beat predicting no change between like cases. The others' mean misses were: HISS 0.36 eV (17%), r²SCAN 0.39 eV (18%). At the Si and Ge of a channel, its barriers counted from H₂ in the gas were on average 0.33 eV too low (21%), and its energies to free an H atom 0.48 eV too high (18%). Some of the measured barriers count from H₂ dissolved in the oxide, which could move that first error by 0.1 eV (6%) either way. Those are all in Si, SiGe, SiC or SiO₂, and no other material's, passivant's or step's energy was checked. r²SCAN's anharmonic X–H stretches were on average 2.6% from 12 measured ones, some of them on free surfaces. That failed our check, as it did no better between like cases than predicting no change. Against 10 measured levels of dangling bonds at Si and SiC under SiO₂, HSE06 was 0.58 eV off on average (28% of the gap). That failed our check, as it did no better between like cases than predicting no change. On Si its +1/0 levels were on average 0.31 eV too low (28%), and its 0/−1 levels 0.13 eV too high (12%). On SiC those of a C adatom over a second-layer C, which may not be the measured centre, were 2.01 eV too high (62%). Against 46 measured levels of main-group defects in bulk crystals, placed in the middle of such stacks' channels, HSE06 gave a value for 43, and was 0.13 eV off on average (7% of the gap). That missed our marks, but beat predicting no change between like cases. Against 24 measured levels of transition metals placed likewise, HSE06 was 0.18 eV off on average (13% of the gap). That passed our check. Against 9 measured levels in insulators, which are less surely assigned, HSE06 gave a value for 7, and was 0.54 eV off on average (8% of the insulator's calculated gap), mostly too low. That missed our marks, but beat predicting no change between like cases. Against 36 measured valence offsets at insulators, HSE06 was 0.73 eV off on average (36% of their size), mostly too low. That missed our marks, but beat predicting no change between like cases. HSE06's isotropic hyperfine couplings were a median of 22% from 9 measured ones. That missed our marks, but beat predicting no change between like cases. This stack's HSE06 barrier for electrons from Si₀.₅Ge₀.₅ into amorphous SiO₂, as a mean over its interfaces, is 0.70 eV (23%) under one laboratory's measurement. A 4×4 k-mesh moved r²SCAN's formation energies of seven defects by up to 0.03 eV (about 1%) in a stack on Si that is 12 Å wide, and a Si vacancy's by 0.18 eV (about 5%) in one of 11 Å. The search for forms had one round unless the method says two, and it can miss a lower one, above all in a glass. After one round, a harder search put some charge over 0.1 eV lower in r²SCAN in 18 of 70 random defects, by 0.55 eV on average (19% of those formation energies) and up to 1.3. After two, a third round did so in 8 of 50 others, by 0.47 eV on average (23% of those formation energies) and up to 1.0. A state with fewer than two unpaired electrons had our DFT code's light search for lower electronic states, and its standard one lowered none of 180 such states. In 139 defects, VASP's r²SCAN levels on the same structures differed by 0.02 eV on average (0.8% of the first layer's HSE06 gap). In 73 cases drawn at random, a wider search from another seed found a passivated form over 0.1 eV lower in r²SCAN for 21, by up to 3.44 eV (74% of its binding energy). In 69 cases, VASP's r²SCAN binding energy on the same structures differed by 0.03 eV on average (0.5%).", "notes": ["The lone interstitial: In HSE06's charge +1 it brings the new bonds Si55–H209 and Ge61–H209. In HSE06's charge −1 it brings the new bond Si55–H209.", "With the passivant: At a level outside the gap of Si₀.₅Ge₀.₅, one of the two charges would in time give its carrier to those bands. It stays at the defect here, since this thin cell's gap is wider or its own atoms hold it.", "Bare: In a separate study of the same states, a cell of twice the area moved HSE06's level 0/−1 by -0.14 eV (19% of the gap) and −1/−2 by -0.12 eV (16% of the gap). So the levels aren't converged to better than that."], "conventions": "Edges, levels and orbitals count from each functional's own valence edge of Si₀.₅Ge₀.₅, where that layer comes nearest to the bare defect, though a lone interstitial inside that layer counts from the edge at its own place. A built-in field makes that edge vary with depth, which moves any energy that changes the charge. A binding energy is what it takes to remove the passivant, and a reaction energy is negative where passivation gives energy off. An energy at an edge or at mid-gap has the Fermi level there in Si₀.₅Ge₀.₅, and each defect in its lowest held charge. Atoms keep their numbers in the clean stack, added ones follow those, and z runs across the layers. Each near atom is at its periodic image nearest the defect, so a bond may cross the cell's edge. An IAO charge is an atom's charge in our DFT code's intrinsic atomic orbitals.", "band_edges_eV": {"HSE06": {"Si₀.₅Ge₀.₅": {"valence": 0.0, "conduction": 0.74}, "amorphous SiO₂": {"valence": -3.99, "conduction": 3.49}}, "HISS": {"Si₀.₅Ge₀.₅": {"valence": 0.0, "conduction": 0.98}, "amorphous SiO₂": {"valence": -4.53, "conduction": 4.02}}, "TASK": {"Si₀.₅Ge₀.₅": {"valence": 0.0, "conduction": 0.72}, "amorphous SiO₂": {"valence": -3.8, "conduction": 4.7}}, "r²SCAN": {"Si₀.₅Ge₀.₅": {"valence": 0.0, "conduction": 0.42}, "amorphous SiO₂": {"valence": -3.37, "conduction": 2.99}}, "G₀W₀ from HSE06, in the bulk crystal, on HSE06's scale, with no like correction to the defect's levels": {"known_error": "G₀W₀'s edges aren't shown to be better than the hybrids'. It has no vertex terms or vibrations, its gap of Si is 1.41 eV, or 26% over the 1.12 measured at room temperature, and a start from r²SCAN made seven crystals' gaps 6 to 15% narrower.", "Si₀.₅Ge₀.₅": {"valence": -0.55, "conduction": 0.43}}}, "binding_energy_eV": {"against a free H atom": {"with both in charge 0": {"HSE06": 2.79, "HISS": 3.06, "r²SCAN": 2.83}, "with both in charge −1": {"HSE06": 2.9, "HISS": 3.07, "r²SCAN": 2.92}, "at the valence edge": {"HSE06": 2.79, "HISS": 3.06, "r²SCAN": 2.83}, "at mid-gap": {"HSE06": 2.9, "HISS": 3.07, "r²SCAN": 2.92}, "at the conduction edge": {"HSE06": 2.85, "HISS": 3.03, "r²SCAN": 2.92}}, "against interstitial H, as found at one place 8.4 Å into the Si₀.₅Ge₀.₅": {"at the valence edge, where HSE06 gives that the charge +1": {"HSE06": 1.85, "r²SCAN": 1.98}, "at mid-gap, where HSE06 gives that the charge −1": {"HSE06": 2.06, "r²SCAN": 1.95}, "at the conduction edge, where HSE06 gives that the charge −1": {"HSE06": 1.64, "r²SCAN": 1.74}}}, "reaction_energy_at_mid-gap_eV": {"exchanging atoms with H₂ molecules": {"HSE06": -0.64, "HISS": -0.81, "r²SCAN": -0.59}}, "effect on the gap of Si₀.₅Ge₀.₅": {"bare, it has a deep level in the gap; with the passivant, it has a deep level in the gap": ["HSE06", "HISS", "TASK", "r²SCAN"]}, "lowest_held_charges_as_the_Fermi_level_rises_through_that_gap": {"bare": {"HSE06": ["0", "−1", "−2"], "HISS": ["0", "−1", "−2"], "TASK": ["0", "−1", "−2"], "r²SCAN": ["0", "−1"]}, "passivated": {"HSE06": ["0", "−1"], "HISS": ["0", "−1"], "TASK": ["0", "−1"], "r²SCAN": ["0", "−1"]}}, "charge_transition_levels_eV": {"passivated": {"+1/0": {"HSE06": -0.22, "TASK": -0.43, "r²SCAN": -0.33}, "0/−1": {"HSE06": 0.19, "HISS": 0.45, "TASK": 0.09, "r²SCAN": 0.04}}}, "agreement_of_the_functionals": {"spread_of_the_binding_energy_at_mid-gap": "0.17 eV, or 6% of HSE06's binding energy", "all_give_the_reaction_with_the_elements_one_sign": true}, "bare_at_mid-gap_in_HSE06": [{"charge": "−1", "net_spin_moment_mu_B": 1, "atoms": [{"atom": "Si104", "bonds_angstrom": {"O196": 1.66, "O144": 1.669, "Si89": 2.468, "Ge103": 2.567}, "bond_angles_degrees": [93.2, 94.2, 101.4, 105.6, 107.4, 149.7], "iao_charge": 0.99, "iao_charge_in_the_clean_stack": 1.02}, {"atom": "Si87", "bonds_angstrom": {"Si78": 2.337, "Ge79": 2.372, "Ge93": 2.453}, "bond_angles_degrees": [99.5, 104.9, 110.2], "iao_charge": -0.1, "iao_charge_in_the_clean_stack": 0.04}, {"atom": "Ge103", "bonds_angstrom": {"Si105": 2.399, "Si125": 2.475, "Si104": 2.567, "Ge95": 2.61}, "bond_angles_degrees": [100.3, 102.6, 104.0, 106.2, 107.3, 132.0], "iao_charge": -0.27, "iao_charge_in_the_clean_stack": -0.24}, {"atom": "Ge88", "bonds_angstrom": {"Si80": 2.402, "Ge75": 2.452, "Ge91": 2.536}, "bond_angles_degrees": [97.4, 100.0, 101.0], "iao_charge": -0.17, "iao_charge_in_the_clean_stack": -0.03}], "distances_across_the_defect_angstrom": {"Si104–Ge103": 2.57, "Si104–Si87": 3.27, "Si87–Ge88": 3.39, "Si104–Ge88": 3.51, "Si87–Ge103": 3.69, "Ge103–Ge88": 3.76}, "new_bonds_angstrom": {"Ge103–Si104": 2.57}, "largest_move_of_a_host_atom_angstrom": {"beyond": 0.52}, "hirshfeld_spins": {"Si87": 0.25, "Ge91": 0.08, "Ge93": 0.07}, "hyperfine_couplings_MHz": [{"atom": "Si87", "isotope": "Si-29", "isotropic": -305.0, "principal_values": [-367.9, -275.4, -271.6]}, {"atom": "Ge88", "isotope": "Ge-73", "isotropic": -170.1, "principal_values": [-183.3, -164.7, -162.5]}, {"atom": "Ge91", "isotope": "Ge-73", "isotropic": -32.1, "principal_values": [-42.5, -27.1, -26.8]}, {"atom": "Si81", "isotope": "Si-29", "isotropic": -2.8, "principal_values": [-17.6, 4.4, 4.7]}], "localised_orbitals": [{"eV": -0.49, "spin": "down", "filling": 1.0, "share_on_the_near_atoms": 0.5, "largest_shares": {"Ge88": 0.15, "Si87": 0.1, "Ge75": 0.04, "Si80": 0.04}}, {"eV": 0.2, "spin": "up", "filling": 1.0, "share_on_the_near_atoms": 0.59, "largest_shares": {"Si87": 0.17, "Ge88": 0.15, "Ge91": 0.08, "Ge93": 0.06}}, {"eV": 0.89, "spin": "down", "filling": 0.0, "share_on_the_near_atoms": 0.63, "largest_shares": {"Si87": 0.2, "Ge91": 0.07, "Ge93": 0.06}}], "included_correction_for_periodic_images_eV": 0.02}], "passivated_in_HSE06": [{"charge": "+1", "net_spin_moment_mu_B": 0, "atoms": [{"atom": "H209", "bonds_angstrom": {"Si87": 1.509}, "iao_charge": -0.1}, {"atom": "Si104", "bonds_angstrom": {"O196": 1.638, "O144": 1.657, "Si89": 2.497, "Ge103": 2.569}, "bond_angles_degrees": [92.6, 94.9, 102.6, 107.7, 108.5, 147.4], "iao_charge": 1.02, "iao_charge_in_the_clean_stack": 1.02}, {"atom": "Si87", "bonds_angstrom": {"H209": 1.509, "Si78": 2.325, "Ge79": 2.351, "Ge93": 2.426}, "bond_angles_degrees": [103.8, 104.4, 106.4, 112.2, 112.6, 116.3], "iao_charge": 0.12, "iao_charge_in_the_clean_stack": 0.04}, {"atom": "Ge103", "bonds_angstrom": {"Si105": 2.405, "Si125": 2.475, "Si104": 2.569, "Ge95": 2.62}, "bond_angles_degrees": [101.2, 102.1, 103.6, 106.3, 106.8, 132.6], "iao_charge": -0.29, "iao_charge_in_the_clean_stack": -0.24}, {"atom": "Ge88", "bonds_angstrom": {"Si80": 2.353, "Ge75": 2.394, "Ge91": 2.406}, "bond_angles_degrees": [111.3, 118.0, 119.5], "iao_charge_in_the_clean_stack": -0.03}], "distances_across_the_defect_angstrom": {"Si104–Ge103": 2.57, "Si104–Si87": 3.65, "Si87–Ge103": 3.99, "Si104–Ge88": 4.19, "Si87–Ge88": 4.31, "Ge103–Ge88": 4.39}, "new_bonds_angstrom": {"Si87–H209": 1.51, "Ge103–Si104": 2.57}, "largest_move_of_a_host_atom_angstrom": {"within 5 Å": 0.94, "beyond": 0.52}, "localised_orbitals": [{"eV": 0.08, "spin": "both", "filling": 0.0, "share_on_the_near_atoms": 0.57, "largest_shares": {"Ge88": 0.36, "Si81": 0.06}}], "included_correction_for_periodic_images_eV": 0.02}, {"charge": "0", "net_spin_moment_mu_B": 1, "atoms": [{"atom": "H209", "bonds_angstrom": {"Si87": 1.502}, "iao_charge": -0.09}, {"atom": "Si104", "bonds_angstrom": {"O196": 1.644, "O144": 1.661, "Si89": 2.488, "Ge103": 2.571}, "bond_angles_degrees": [93.4, 94.7, 102.4, 107.3, 107.8, 147.7], "iao_charge": 1.02, "iao_charge_in_the_clean_stack": 1.02}, {"atom": "Si87", "bonds_angstrom": {"H209": 1.502, "Si78": 2.328, "Ge79": 2.354, "Ge93": 2.411}, "bond_angles_degrees": [104.1, 104.3, 106.0, 111.2, 112.9, 117.2], "iao_charge": 0.12, "iao_charge_in_the_clean_stack": 0.04}, {"atom": "Ge103", "bonds_angstrom": {"Si105": 2.403, "Si125": 2.474, "Si104": 2.571, "Ge95": 2.618}, "bond_angles_degrees": [100.8, 102.2, 103.7, 106.3, 106.6, 132.8], "iao_charge": -0.28, "iao_charge_in_the_clean_stack": -0.24}, {"atom": "Ge88", "bonds_angstrom": {"Si80": 2.376, "Ge75": 2.427, "Ge91": 2.444}, "bond_angles_degrees": [103.7, 110.1, 111.1], "iao_charge": -0.07, "iao_charge_in_the_clean_stack": -0.03}], "distances_across_the_defect_angstrom": {"Si104–Ge103": 2.57, "Si104–Si87": 3.62, "Si104–Ge88": 3.82, "Si87–Ge103": 3.97, "Ge103–Ge88": 4.03, "Si87–Ge88": 4.03}, "new_bonds_angstrom": {"Si87–H209": 1.5, "Ge103–Si104": 2.57}, "hirshfeld_spins": {"Ge88": 0.43, "Ge91": 0.07}, "hyperfine_couplings_MHz": [{"atom": "Ge88", "isotope": "Ge-73", "isotropic": -136.5, "principal_values": [-182.9, -113.8, -112.8]}, {"atom": "Si81", "isotope": "Si-29", "isotropic": -14.5, "principal_values": [-31.9, -6.3, -5.4]}, {"atom": "Si104", "isotope": "Si-29", "isotropic": -28.1, "principal_values": [-28.9, -28.0, -27.5]}, {"atom": "H209", "isotope": "H-1", "isotropic": 8.5, "principal_values": [3.0, 3.7, 18.8]}], "localised_orbitals": [{"eV": 0.55, "spin": "down", "filling": 0.0, "share_on_the_near_atoms": 0.58, "largest_shares": {"Ge88": 0.33, "Ge91": 0.07, "Si80": 0.06, "H209": 0.05}}], "included_correction_for_periodic_images_eV": 0.0}, {"charge": "−1", "net_spin_moment_mu_B": 0, "atoms": [{"atom": "H209", "bonds_angstrom": {"Si87": 1.492}, "iao_charge": -0.09}, {"atom": "Si104", "bonds_angstrom": {"O196": 1.653, "O144": 1.669, "Si89": 2.475, "Ge103": 2.563}, "bond_angles_degrees": [94.1, 94.4, 101.7, 106.6, 106.9, 148.8], "iao_charge": 1.01, "iao_charge_in_the_clean_stack": 1.02}, {"atom": "Si87", "bonds_angstrom": {"H209": 1.492, "Si78": 2.333, "Ge79": 2.359, "Ge93": 2.396}, "bond_angles_degrees": [103.5, 105.0, 105.3, 108.6, 113.9, 119.2], "iao_charge": 0.13, "iao_charge_in_the_clean_stack": 0.04}, {"atom": "Ge103", "bonds_angstrom": {"Si105": 2.398, "Si125": 2.473, "Si104": 2.563, "Ge95": 2.612}, "bond_angles_degrees": [100.5, 102.8, 104.3, 106.1, 106.4, 132.4], "iao_charge": -0.26, "iao_charge_in_the_clean_stack": -0.24}, {"atom": "Ge88", "bonds_angstrom": {"Si80": 2.416, "Ge75": 2.474, "Ge91": 2.475}, "bond_angles_degrees": [93.0, 100.0, 101.3], "iao_charge": -0.26, "iao_charge_in_the_clean_stack": -0.03}], "distances_across_the_defect_angstrom": {"Si104–Ge103": 2.56, "Si104–Ge88": 3.47, "Si104–Si87": 3.57, "Ge103–Ge88": 3.69, "Si87–Ge88": 3.84, "Si87–Ge103": 3.95}, "new_bonds_angstrom": {"Si87–H209": 1.49, "Ge103–Si104": 2.56}, "largest_move_of_a_host_atom_angstrom": {"within 5 Å": 0.97, "beyond": 0.57}, "localised_orbitals": [{"eV": -0.02, "spin": "both", "filling": 1.0, "share_on_the_near_atoms": 0.53, "largest_shares": {"Ge88": 0.22, "Ge91": 0.07, "Si81": 0.05, "Si80": 0.04}}], "included_correction_for_periodic_images_eV": 0.02, "near_atoms_angstrom": {"H209": [-0.26, 0.32, -0.37], "Si87": [-1.21, 1.22, -1.1], "Si104": [0.88, 0.83, 1.78], "Ge88": [1.43, -1.54], "Ge103": [-0.87, -1.0, 2.16], "Si89": [2.51, 1.92, 0.28], "O144": [0.17, 2.27, 2.25], "Ge95": [-2.11, -2.62, 0.52], "Ge79": [-2.48, -0.22, -2.47], "Si78": [0.18, 2.39, -2.56], "Ge93": [-2.51, 2.43, 0.51], "O196": [1.84, 0.35, 3.03], "Ge75": [2.85, -0.45, -2.39], "Si80": [0.39, -3.01, -2.3], "Si101": [-0.79, 3.53, 1.78], "Ge86": [1.54, 3.62, -1.11], "Ge84": [-3.76, -1.6, -1.01], "Ge71": [-1.0, -1.67, -3.74], "Si105": [-2.68, 0.12, 3.26], "Si72": [1.57, 0.98, -3.82], "Ge91": [3.04, -3.11, 0.35], "Si125": [-0.02, -2.41, 4.0]}}], "hydrogen's_vibrations_in_r²SCAN": {"charge": "−1", "stretches_with_only_that_bond's_atoms_moving_per_cm": [{"bond": "Si87–H209", "length_angstrom": 1.489, "with_H": {"harmonic": 2121, "anharmonic_fundamental": 2021}, "with_D": {"harmonic": 1526, "anharmonic_fundamental": 1475}}], "harmonic_modes_of_its_H_with_all_other_atoms_held_per_cm": [548, 618, 2089], "their_zero_point_energy_eV": {"H": 0.202, "D": 0.143}}, "higher_forms_with_the_passivant": {"charge +1": {"r²SCAN": [{"eV_higher": 0.29, "net_spin_moment_mu_B": 0, "new_bonds_angstrom": {"Ge88–H209": 1.55, "Ge103–Si104": 2.58}}, {"eV_higher": 0.52, "net_spin_moment_mu_B": 0, "new_bonds_angstrom": {"Si89–H209": 1.7, "Ge103–Si104": 2.49, "Si104–H209": 1.69}, "broken_bonds_angstrom": {"Si89–Si104": 3.2}}, {"eV_higher": 0.7, "net_spin_moment_mu_B": 0, "new_bonds_angstrom": {"Ge103–H209": 1.74, "Si104–H209": 1.7}}, {"eV_higher": 1.34, "net_spin_moment_mu_B": 0, "new_bonds_angstrom": {"Ge103–Si104": 2.55, "O144–H209": 0.98}}]}, "charge 0": {"r²SCAN": [{"eV_higher": 0.29, "net_spin_moment_mu_B": 1, "new_bonds_angstrom": {"Ge88–H209": 1.54, "Ge103–Si104": 2.58}}, {"net_spin_moment_mu_B": 1, "new_bonds_angstrom": {"Si87–Si104": 2.63, "Si89–H209": 1.52, "Ge103–Si104": 2.44}, "broken_bonds_angstrom": {"Si89–Si104": 3.3}}, {"eV_higher": 0.82, "net_spin_moment_mu_B": 1, "new_bonds_angstrom": {"Ge103–H209": 1.57}}, {"net_spin_moment_mu_B": 1, "new_bonds_angstrom": {"Si87–Si104": 2.4, "Ge103–Si104": 2.54, "O196–H209": 0.97}, "broken_bonds_angstrom": {"Si104–O196": 2.83}}]}, "charge −1": {"r²SCAN": [{"eV_higher": 0.33, "net_spin_moment_mu_B": 0, "new_bonds_angstrom": {"Ge88–H209": 1.53, "Ge103–Si104": 2.57}}, {"eV_higher": 0.55, "net_spin_moment_mu_B": 0, "new_bonds_angstrom": {"Si87–Si104": 2.6, "Ge88–Si104": 2.45, "Ge103–Si104": 2.54, "O144–H209": 0.96}, "broken_bonds_angstrom": {"Si104–O144": 2.99}}, {"eV_higher": 0.61, "net_spin_moment_mu_B": 0, "new_bonds_angstrom": {"Si87–H209": 1.5, "Ge88–Si104": 2.46, "Si89–O144": 1.69, "Ge103–Si104": 2.48}, "broken_bonds_angstrom": {"Si83–Si89": 3.16, "Si104–O144": 3.05}}, {"eV_higher": 0.73, "net_spin_moment_mu_B": 0, "new_bonds_angstrom": {"Si87–Si104": 2.38, "Ge103–Si104": 2.54, "O196–H209": 0.97}, "broken_bonds_angstrom": {"Si104–O196": 2.85}}]}}, "charges_tried_and_not_held_with_the_passivant": {"r²SCAN": {"−3": "an electron lay in the stack's own empty states, wholly or in part", "−4": "an electron lay in the stack's own empty states, wholly or in part"}}, "run_times": ["r²SCAN relaxation in our DFT code, 27 runs (208 to 209 atoms): 57 to 753 s each on 16 vCPUs (AMD EPYC, AMD EPYC 9755, Intel Xeon).", "search of the defect's forms with the learned potential PET-MAD, 6 runs (207 to 209 atoms): 194 to 310 s each on 16 vCPUs (AMD EPYC, Intel Xeon).", "r²SCAN single point with a search for lower states in our DFT code, 4 runs (208 to 209 atoms): 113 to 232 s each on 16 vCPUs (AMD EPYC, AMD EPYC 9755, AMD EPYC 9R45).", "r²SCAN rough single points on the proposed forms in our DFT code, 16 runs (207 to 209 atoms): 31 to 283 s each on 16 vCPUs (AMD EPYC, AMD EPYC 9755, AMD EPYC 9R45, Intel Xeon, Intel Xeon 6975P-C, Intel Xeon Platinum 8488C).", "r²SCAN relaxation in our DFT code, 85 runs (207 to 209 atoms): 11 to 39 s each on one H100.", "relaxations with a learned potential, and not DFT, 23 runs (207 to 209 atoms): 3 to 15 s each on one shared H100.", "r²SCAN single point with a search for lower states in our DFT code, 10 runs (207 to 209 atoms): 12 to 33 s each on one H100.", "HSE06 relaxation in our DFT code, 5 runs (208 to 209 atoms): 292 to 1,694 s each on 16 vCPUs (AMD EPYC, AMD EPYC 9755, Intel Xeon).", "HSE06 single point with a search for lower states in our DFT code (208 atoms): 31 s on one H200.", "HSE06 relaxation in our DFT code, 8 runs (207 to 209 atoms): 15 to 27 s each on one H100.", "HSE06 single point with a search for lower states in our DFT code, 6 runs (207 to 208 atoms): 33 to 42 s each on one H100.", "HISS single point with a search for lower states in our DFT code, 7 runs (207 to 208 atoms): 47 to 64 s each on one H100.", "TASK single point with a search for lower states in our DFT code, 6 runs (207 to 208 atoms): 12 to 15 s each on one H100.", "TASK single point with a search for lower states in our DFT code (208 atoms): 99 s on 16 vCPUs (AMD EPYC).", "r²SCAN displacements of hydrogen in our DFT code (208 atoms): 748 s on 16 vCPUs (AMD EPYC 9755).", "HSE06 single point with a search for lower states in our DFT code, 3 runs (209 atoms): 529 to 1,059 s each on 32 vCPUs (AMD EPYC, Intel Xeon)."]}